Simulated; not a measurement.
{"series": "Core levels after adsorption of TiI4 on bare silicides and aluminides", "what_changes": "the compound", "about": "These values are gathered from the members' own records, and the series may have further members that aren't given here. A pair of members is compared in the methods that have both. The methods disagree on it if two put it in opposite orders, each by more than any stated margin, and it's otherwise too close to tell if one is within that margin. Signs are counted likewise. A percentage is null where the mean size is within the margin. Agreement between methods doesn't show that they're right.", "quantities": [{"quantity": "Ti 2p3/2 binding energy from the Fermi level, in eV", "methods_and_checks": ["Plane-wave PAW DFT in VASP 6.6.1, as the difference of total energies with and without a core hole, corrected on a surface for the hole's periodic images. Each functional takes the same structure, which r²SCAN+rVV10 in our DFT code relaxed, mostly from a learned potential's proposal. Each element's binding energies are tied to one measured line, so the functionals' agreement on their size shows little, and it's their changes between members that test them. The runs have a frozen core, and on our test molecules r²SCAN's 2p shifts of Al, Si, P and S were on average 6 to 7% larger than all-electron PySCF's, by up to 0.6 eV, and some metals' were off by as large a share or more. A small shift whose initial- and final-state parts nearly cancel can be off by a larger one. A member with unlike atoms of an element gives the sort that its note names. Unless the quantity names an element, that atom can be of another element from one member to the next, as the one that binds comes first. Outside metals each face has its own zero, its vacuum level, so a change of binding energy between faces includes that of their potentials, and spectra wouldn't show it as it stands. Members can differ in their site and coverage, and their own records have the known errors."], "members": [{"member": "bare C54-TiSi₂(001)", "note": "The runs have no spin, and for such a Ti cases with and without spin compare poorly.", "RPBE": 454.28, "PBEsol": 454.27}, {"member": "bare CoSi₂(111), ending in a Si–Co–Si trilayer", "note": "The runs have no spin, and for such a Ti cases with and without spin compare poorly.", "RPBE": 454.77, "PBEsol": 454.77}, {"member": "bare NiSi(010), in the setting Pnma, whose b is the shortest axis", "note": "The runs have no spin, and for such a Ti cases with and without spin compare poorly.", "RPBE": 454.46, "PBEsol": 454.45}, {"member": "bare NiAl(110)", "note": "The runs have no spin, and for such a Ti cases with and without spin compare poorly.", "RPBE": 454.61, "PBEsol": 454.6}, {"member": "bare RuAl(110)", "note": "The runs have no spin, and for such a Ti cases with and without spin compare poorly.", "RPBE": 454.35, "PBEsol": 454.34}]}, {"quantity": "shift from free TiI4's Ti bonded to 4 I, in eV", "methods_and_checks": ["Plane-wave PAW DFT in VASP 6.6.1, as the difference of total energies with and without a core hole, corrected on a surface for the hole's periodic images. Each functional takes the same structure, which r²SCAN+rVV10 in our DFT code relaxed, mostly from a learned potential's proposal. Each element's binding energies are tied to one measured line, so the functionals' agreement on their size shows little, and it's their changes between members that test them. The runs have a frozen core, and on our test molecules r²SCAN's 2p shifts of Al, Si, P and S were on average 6 to 7% larger than all-electron PySCF's, by up to 0.6 eV, and some metals' were off by as large a share or more. A small shift whose initial- and final-state parts nearly cancel can be off by a larger one. A member with unlike atoms of an element gives the sort that its note names. Unless the quantity names an element, that atom can be of another element from one member to the next, as the one that binds comes first. Outside metals each face has its own zero, its vacuum level, so a change of binding energy between faces includes that of their potentials, and spectra wouldn't show it as it stands. Members can differ in their site and coverage, and their own records have the known errors."], "members": [{"member": "bare C54-TiSi₂(001)", "note": "The runs have no spin, and for such a Ti cases with and without spin compare poorly.", "RPBE": -4.84, "PBEsol": -4.71}, {"member": "bare CoSi₂(111), ending in a Si–Co–Si trilayer", "note": "The runs have no spin, and for such a Ti cases with and without spin compare poorly.", "RPBE": -2.95, "PBEsol": -2.85}, {"member": "bare NiSi(010), in the setting Pnma, whose b is the shortest axis", "note": "The runs have no spin, and for such a Ti cases with and without spin compare poorly.", "RPBE": -3.78, "PBEsol": -3.64}, {"member": "bare NiAl(110)", "note": "The runs have no spin, and for such a Ti cases with and without spin compare poorly.", "RPBE": -3.55, "PBEsol": -3.4}, {"member": "bare RuAl(110)", "note": "The runs have no spin, and for such a Ti cases with and without spin compare poorly.", "RPBE": -3.85, "PBEsol": -3.68}]}, {"quantity": "I 3d5/2 binding energy from the Fermi level, in eV", "methods_and_checks": ["Plane-wave PAW DFT in VASP 6.6.1, as the difference of total energies with and without a core hole, corrected on a surface for the hole's periodic images. Each functional takes the same structure, which r²SCAN+rVV10 in our DFT code relaxed, mostly from a learned potential's proposal. Each element's binding energies are tied to one measured line, so the functionals' agreement on their size shows little, and it's their changes between members that test them. The runs have a frozen core, and on our test molecules r²SCAN's 2p shifts of Al, Si, P and S were on average 6 to 7% larger than all-electron PySCF's, by up to 0.6 eV, and some metals' were off by as large a share or more. A small shift whose initial- and final-state parts nearly cancel can be off by a larger one. A member with unlike atoms of an element gives the sort that its note names. Unless the quantity names an element, that atom can be of another element from one member to the next, as the one that binds comes first. Outside metals each face has its own zero, its vacuum level, so a change of binding energy between faces includes that of their potentials, and spectra wouldn't show it as it stands. Members can differ in their site and coverage, and their own records have the known errors."], "members": [{"member": "bare C54-TiSi₂(001)", "note": "", "r²SCAN": 619.56, "RPBE": 619.62, "PBEsol": 619.65}, {"member": "bare CoSi₂(111), ending in a Si–Co–Si trilayer", "note": "", "r²SCAN": 619.71, "RPBE": 619.77, "PBEsol": 619.79}, {"member": "bare NiSi(010), in the setting Pnma, whose b is the shortest axis", "note": "", "r²SCAN": 619.18, "RPBE": 619.27, "PBEsol": 619.29}, {"member": "bare NiAl(110)", "note": "", "r²SCAN": 619.66, "RPBE": 619.7, "PBEsol": 619.71}, {"member": "bare RuAl(110)", "note": "", "r²SCAN": 619.94, "RPBE": 620.0, "PBEsol": 620.02}], "agreement": {"margin": 0.1, "all methods": {"on_each_member's_sign": {"agree": 5, "disagree": 0}, "on_each_pair's_order": {"agree": 8, "disagree": 0, "too_close_to_tell": 2}}, "RPBE against r²SCAN": {"on_each_member's_sign": {"agree": 5, "disagree": 0}, "on_each_pair's_order": {"agree": 8, "disagree": 0, "too_close_to_tell": 2}, "mean_difference": 0.062, "mean_absolute_difference_as_percent_of_the_mean_size": 0.0, "mean_absolute_difference_in_changes_between_members_as_percent_of_their_mean_size": 6.0}, "PBEsol against r²SCAN": {"on_each_member's_sign": {"agree": 5, "disagree": 0}, "on_each_pair's_order": {"agree": 8, "disagree": 0, "too_close_to_tell": 2}, "mean_difference": 0.082, "mean_absolute_difference_as_percent_of_the_mean_size": 0.0, "mean_absolute_difference_in_changes_between_members_as_percent_of_their_mean_size": 7.8}}}, {"quantity": "shift from free TiI4's I bonded to Ti, in eV", "methods_and_checks": ["Plane-wave PAW DFT in VASP 6.6.1, as the difference of total energies with and without a core hole, corrected on a surface for the hole's periodic images. Each functional takes the same structure, which r²SCAN+rVV10 in our DFT code relaxed, mostly from a learned potential's proposal. Each element's binding energies are tied to one measured line, so the functionals' agreement on their size shows little, and it's their changes between members that test them. The runs have a frozen core, and on our test molecules r²SCAN's 2p shifts of Al, Si, P and S were on average 6 to 7% larger than all-electron PySCF's, by up to 0.6 eV, and some metals' were off by as large a share or more. A small shift whose initial- and final-state parts nearly cancel can be off by a larger one. A member with unlike atoms of an element gives the sort that its note names. Unless the quantity names an element, that atom can be of another element from one member to the next, as the one that binds comes first. Outside metals each face has its own zero, its vacuum level, so a change of binding energy between faces includes that of their potentials, and spectra wouldn't show it as it stands. Members can differ in their site and coverage, and their own records have the known errors."], "members": [{"member": "bare C54-TiSi₂(001)", "note": "", "r²SCAN": -2.83, "RPBE": -2.79, "PBEsol": -2.68}, {"member": "bare CoSi₂(111), ending in a Si–Co–Si trilayer", "note": "", "r²SCAN": -1.15, "RPBE": -1.25, "PBEsol": -1.19}, {"member": "bare NiSi(010), in the setting Pnma, whose b is the shortest axis", "note": "", "r²SCAN": -2.25, "RPBE": -2.27, "PBEsol": -2.15}, {"member": "bare NiAl(110)", "note": "", "r²SCAN": -1.67, "RPBE": -1.76, "PBEsol": -1.66}, {"member": "bare RuAl(110)", "note": "", "r²SCAN": -1.46, "RPBE": -1.49, "PBEsol": -1.35}], "agreement": {"margin": 0.1, "all methods": {"on_each_member's_sign": {"agree": 5, "disagree": 0}, "on_each_pair's_order": {"agree": 10, "disagree": 0}}, "RPBE against r²SCAN": {"on_each_member's_sign": {"agree": 5, "disagree": 0}, "on_each_pair's_order": {"agree": 10, "disagree": 0}, "mean_difference": -0.04, "mean_absolute_difference_as_percent_of_the_mean_size": 3.0, "mean_absolute_difference_in_changes_between_members_as_percent_of_their_mean_size": 8.4}, "PBEsol against r²SCAN": {"on_each_member's_sign": {"agree": 5, "disagree": 0}, "on_each_pair's_order": {"agree": 10, "disagree": 0}, "mean_difference": 0.066, "mean_absolute_difference_as_percent_of_the_mean_size": 4.4, "mean_absolute_difference_in_changes_between_members_as_percent_of_their_mean_size": 11.6}}}, {"quantity": "shift from the substrate's own line, of a surface atom that the species has changed, in eV", "methods_and_checks": ["Plane-wave PAW DFT in VASP 6.6.1, as the difference of total energies with and without a core hole, corrected on a surface for the hole's periodic images. Each functional takes the same structure, which r²SCAN+rVV10 in our DFT code relaxed, mostly from a learned potential's proposal. Each element's binding energies are tied to one measured line, so the functionals' agreement on their size shows little, and it's their changes between members that test them. The runs have a frozen core, and on our test molecules r²SCAN's 2p shifts of Al, Si, P and S were on average 6 to 7% larger than all-electron PySCF's, by up to 0.6 eV, and some metals' were off by as large a share or more. A small shift whose initial- and final-state parts nearly cancel can be off by a larger one. A member with unlike atoms of an element gives the sort that its note names. Unless the quantity names an element, that atom can be of another element from one member to the next, as the one that binds comes first. Outside metals each face has its own zero, its vacuum level, so a change of binding energy between faces includes that of their potentials, and spectra wouldn't show it as it stands. Members can differ in their site and coverage, and their own records have the known errors."], "members": [{"member": "bare C54-TiSi₂(001)", "note": "2p3/2 of surface Ti bonded to 8 Si, and to I and Ti of the species; its own record has a doubt; its sort is unchecked against measurements", "r²SCAN": 0.56, "RPBE": 0.51, "PBEsol": 0.51}, {"member": "bare CoSi₂(111), ending in a Si–Co–Si trilayer", "note": "2p3/2 of surface Si bonded to 3 Co and 2 Si, and to I and Ti of the species; its own record has a doubt; its sort is unchecked against measurements", "r²SCAN": -0.27, "RPBE": -0.28, "PBEsol": -0.25}, {"member": "bare NiSi(010), in the setting Pnma, whose b is the shortest axis", "note": "2p3/2 of surface Ni bonded to 4 Si, and to I and Ti of the species; its own record has a doubt; its sort is unchecked against measurements", "r²SCAN": -0.63, "RPBE": -0.61, "PBEsol": -0.6}, {"member": "bare NiAl(110)", "note": "2p3/2 of surface Ni bonded to 6 Al and 4 Ni, and to Ti of the species; its sort is unchecked against measurements", "r²SCAN": 0.54, "RPBE": 0.46, "PBEsol": 0.45}, {"member": "bare RuAl(110)", "note": "3d5/2 of surface Ru bonded to 6 Al and 4 Ru, and to Ti and I of the species; its own record has a doubt; its sort is unchecked against measurements", "r²SCAN": 0.33, "RPBE": 0.33, "PBEsol": 0.34}], "agreement": {"margin": 0.1, "all methods": {"on_each_member's_sign": {"agree": 5, "disagree": 0}, "on_each_pair's_order": {"agree": 9, "disagree": 0, "too_close_to_tell": 1}}, "RPBE against r²SCAN": {"on_each_member's_sign": {"agree": 5, "disagree": 0}, "on_each_pair's_order": {"agree": 9, "disagree": 0, "too_close_to_tell": 1}, "mean_difference": -0.024, "mean_absolute_difference_as_percent_of_the_mean_size": 6.9, "mean_absolute_difference_in_changes_between_members_as_percent_of_their_mean_size": 7.8}, "PBEsol against r²SCAN": {"on_each_member's_sign": {"agree": 5, "disagree": 0}, "on_each_pair's_order": {"agree": 9, "disagree": 0, "too_close_to_tell": 1}, "mean_difference": -0.016, "mean_absolute_difference_as_percent_of_the_mean_size": 8.6, "mean_absolute_difference_in_changes_between_members_as_percent_of_their_mean_size": 9.7}}}]}